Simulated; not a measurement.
{"formula": "TaPd9Sn2", "space_group": "P4/mmm", "property": "Mössbauer parameters", "of": {"nucleus": "119Sn"}, "method": {"name": "r²SCAN", "program": "dft", "known_error": "In our tests its isomer shifts missed 27 measured ones by 0.12 mm/s on average, and its splittings were typically a quarter off, and too large for tin(II)."}, "notes": ["The parameters are for atoms at rest. Velocities are for the γ ray of 23.87 keV. The splitting has the sign of eQVzz, for the excited level's tabulated quadrupole moment Q of −132 mb (Stone, IAEA, INDC(NDS)-0833, 2021).", "The isomer shift is against CaSnO₃ or SnO₂, from the density at the nucleus by a straight line that is fitted to the measured shifts of 27 sites. How well it ranks similar crystals hasn't been tested.", "Spin–orbit coupling is left out, which can move the gradients at and beside Ta and Sn. In our tests it moved some heavy elements' by next to nothing, and Bi's in Bi₂Se₃ by over half."], "structure": {"cell": {"a": 3.972, "c": 11.98}, "sites": [["Ta", "1a", 0, 0, 0], ["Pd", "1c", 0.5, 0.5, 0], ["Pd", "2e", 0, 0.5, 0.5], ["Pd", "2h", 0.5, 0.5, 0.3287], ["Pd", "4i", 0, 0.5, 0.1578], ["Sn", "2g", 0, 0, 0.3353]], "relaxed_in": "r²SCAN", "starting_structure": "a calculated one from the Alexandria database"}, "values": {"sites": {"Sn": {"isomer_shift_mm_per_s": 1.66, "quadrupole_splitting_mm_per_s": -0.05, "Vzz_1e21_V_per_m2": 0.59, "asymmetry": 0, "Vzz_axis": "along c"}}}, "ground_state": {"method": "r²SCAN", "program": "dft", "energy_above_hull_meV_per_atom": 3, "magnetic_order": "none"}, "notes_on_the_results": {"notes": ["At Sn, a coarser mesh of k-points changes the quadrupole splitting by 0.01 mm/s.", "By Löwdin's projections, Sn's valence shell holds 1.42 s and 2.59 p electrons, of which the p orbital along the axis of Vzz holds 0.87 electrons, and the two across it 0.86 each on average. These counts move charge from anions to cations, so they compare only between sites with like neighbours, and to about 0.03 electron. In our tests an imbalance of under 0.2 electron followed the gradient poorly. In a few test crystals an s electron was worth about +3.6 mm/s of shift, and a p electron −0.4."]}, "run_times": {"this_property": ["r²SCAN single point with electric field gradients (12 atoms, 972 k-points): 16 s on 16 vCPUs (AMD EPYC).", "r²SCAN single point with electric field gradients (12 atoms, 486 k-points): 26 s on 4 vCPUs (AMD EPYC).", "r²SCAN single point (12 atoms, 486 k-points): 36 s on 4 vCPUs (AMD EPYC).", "Together these used 8.4 vCPU-minutes."]}}